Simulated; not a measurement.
{"formula": "Ba4SiP4", "space_group": "P-43n", "property": "band gap under pressure", "method": {"name": "r²SCAN+rVV10, from cells of slightly less and more volume with the shape and atoms relaxed, at 0 K", "program": "dft", "known_error": "In our tests of r²SCAN on nine mostly stiff crystals without moments, the gap's dE/d ln V was on average 1.0 eV from the measured one and its dE/dP 7 meV per GPa, though a soft crystal's error per GPa can be many times that."}, "notes": ["The remaining notes are on the crystal's structure and ground state.", "The gap in r²SCAN+rVV10 is typically 20 to 30% too narrow, by our tests."], "caution": "Some of these results are doubtful; see the notes after them.", "values": {"gap_slope_with_pressure_meV_per_GPa": -17.6, "gap_slope_with_log_volume_eV": 0.8, "least_direct_gap_slope_with_log_volume_eV": 0.8, "hydrostatic_bulk_modulus_GPa": 45.4}, "structure": {"cell": {"a": 13.02}, "sites": [["Ba", "8e", 0.1462, 0.1462, 0.1462], ["Ba", "24i", 0.093, 0.3538, 0.8668], ["Si", "2a", 0, 0, 0], ["Si", "6c", 0.25, 0.5, 0], ["P", "8e", 0.3984, 0.3984, 0.3984], ["P", "24i", 0.101, 0.3462, 0.6086]], "relaxed_in": "r²SCAN+rVV10", "starting_structure": "a calculated one from the Materials Project"}, "ground_state": {"method": "r²SCAN+rVV10", "program": "dft", "energy_above_hull_meV_per_atom": 0, "band_gap_eV": 1.31, "magnetic_order": "none"}, "notes_on_the_results": {"notes": ["With 2% less and more volume (steps of 0.02 in ln V), and the shape and atoms relaxed, the pressure changes by +0.95 and −0.87 GPa, which is a bulk modulus of 45.4 GPa.", "The r²SCAN+rVV10 gap changes by −17 meV when squeezed and by +15 meV when stretched, so dE/d ln V is 0.80 eV and dE/dP is −17.6 meV per GPa.", "The gap stays direct, so the least direct gap has nearly the same slope.", "A slope of under 1 eV in the volume is within the method's error, so even its sign is unsure."]}, "run_times": {"this_property": ["r²SCAN+rVV10 relaxation in a fixed cell, 3 runs (72 atoms, 3×3×3 k-mesh): from 74 s (3 steps) to 84 s (4 steps) on 16 vCPUs (AMD EPYC), summing to 3.9 min.", "r²SCAN+rVV10 single point with band energies, 3 runs (72 atoms, 4 k-points, bands at 20 k-points): 72 to 86 s each on 16 vCPUs (AMD EPYC), summing to 3.9 min.", "Together these used 2.1 vCPU-hours."]}}